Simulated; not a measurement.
{"formula": "Sr4N2IF", "space_group": "R-3m", "property": "spin–orbit splittings at the band edges", "method": {"name": "r²SCAN with spin–orbit coupling", "program": "dft", "known_error": "In our tests on 11 semiconductors with no atom heavier than tellurium, r²SCAN's split-off energies were typically 5% under the measured ones (in Carrier and Wei, arXiv:cond-mat/0403409), while its gaps are usually too narrow, and its spin splittings have had only one test against measurement (Sakano et al., arXiv:1205.3005)."}, "notes": ["The bands, and so the gap, were made self-consistent with spin–orbit coupling, with no atom moved.", "The crystal has an inversion, which with time reversal keeps every level twofold, so no band's spins are split.", "Coordinates of k are in the reciprocal axes of the conventional cell.", "The remaining notes are on the crystal's structure and ground state.", "The gap in r²SCAN is typically 20 to 30% too narrow, by our tests."], "structure": {"cell": {"a": 3.903, "c": 41.43}, "sites": [["Sr", "6c", 0, 0, 0.1272], ["Sr", "6c", 0, 0, 0.396], ["N", "6c", 0, 0, 0.2384], ["I", "3a", 0, 0, 0], ["F", "3b", 0, 0, 0.5]], "relaxed_in": "r²SCAN", "starting_structure": "a calculated one, made by putting other elements into a structure from the Materials Project or the Crystallography Open Database and relaxing it with the learned potential PET-OMat"}, "values": {"r²SCAN_gap_without_the_coupling_eV": 1.99, "r²SCAN_gap_with_the_coupling_eV": 1.97, "valence_top_at": "zone-boundary point k = (0, 0.5, 1)", "conduction_bottom_at": "Γ", "valence_spin_splitting_meV": 0, "valence_spin_splitting_coefficient_α_eV_Å": 0, "conduction_spin_splitting_meV": 0, "conduction_spin_splitting_coefficient_α_eV_Å": 0}, "ground_state": {"method": "r²SCAN", "program": "dft", "energy_above_hull_meV_per_atom": 17, "magnetic_order": "none"}, "notes_on_the_results": {"notes": ["Without the coupling, neither edge is a threefold level that lies clear of the other bands, so no split-off energy is given."]}, "run_times": {"this_property": ["r²SCAN+SOC single point with band energies (8 atoms, 64 k-points, with a search for the band edges over many further k-points): 7 s on 16 vCPUs (Intel Xeon)."]}}